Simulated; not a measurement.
{"series": "Capture at the (0/-1) level of Se_Si in silicon, alone and with a neighbouring defect", "what_changes": "the neighbour", "about": "These values are gathered from the members' own records, and the series may have further members that aren't given here. A pair of members is compared in the methods that have both. The methods disagree on it if two put it in opposite orders, each by more than any stated margin, and it's otherwise too close to tell if one is within that margin. Signs are counted likewise. A percentage is null where the mean size is within the margin. Agreement between methods doesn't show that they're right.", "quantities": [{"quantity": "the level above the valence band, in eV", "methods_and_checks": ["DFT, in supercells of 120 to 224 sites, with the screened hybrid HSE06, r²SCAN with 1/ε∞ of exact exchange (DD-r²SCAN), the middle-range hybrid HISS and plain r²SCAN. Each has its own band edges and its own curves, along the line between the two charges' minima. A small v is a vacancy. HSE06's levels passed their lab check, missing 55 measured ones, mostly in Si, Ge and GaN, by 0.13 eV on average (10% of the gap), while HISS's and r²SCAN's failed it. HSE06's differences within a host missed by 0.14 eV, nearly their own mean size, its only three in oxides were about 0.4 eV too shallow, and no gate oxide or silicon nitride was checked."], "members": [{"member": "Se_Si–v_Si", "note": "Its own record has further notes. It's outside the gap in r²SCAN.", "HSE06": 1.03, "DD-r²SCAN": 1.06, "HISS": 1.37, "r²SCAN": 0.82}, {"member": "Au_Si–Se_Si", "HSE06": 0.97, "DD-r²SCAN": 0.98, "HISS": 1.18, "r²SCAN": 0.77}], "agreement": {"margin": 0.03, "all methods": {"on_each_member's_sign": {"agree": 2, "disagree": 0}, "on_each_pair's_order": {"agree": 1, "disagree": 0}}, "DD-r²SCAN against HSE06": {"on_each_member's_sign": {"agree": 2, "disagree": 0}, "on_each_pair's_order": {"agree": 1, "disagree": 0}, "mean_difference": 0.02, "mean_absolute_difference_as_percent_of_the_mean_size": 2.0, "mean_absolute_difference_in_changes_between_members_as_percent_of_their_mean_size": 33.3}, "HISS against HSE06": {"on_each_member's_sign": {"agree": 2, "disagree": 0}, "on_each_pair's_order": {"agree": 1, "disagree": 0}, "mean_difference": 0.275, "mean_absolute_difference_as_percent_of_the_mean_size": 27.5, "mean_absolute_difference_in_changes_between_members_as_percent_of_their_mean_size": 216.7}, "r²SCAN against HSE06": {"on_each_member's_sign": {"agree": 2, "disagree": 0}, "on_each_pair's_order": {"agree": 1, "disagree": 0}, "mean_difference": -0.205, "mean_absolute_difference_as_percent_of_the_mean_size": 20.5, "mean_absolute_difference_in_changes_between_members_as_percent_of_their_mean_size": 16.7}}}, {"quantity": "the mean of the two charges' relaxation energies, in eV", "methods_and_checks": ["DFT, in supercells of 120 to 224 sites, with the screened hybrid HSE06, r²SCAN with 1/ε∞ of exact exchange (DD-r²SCAN), the middle-range hybrid HISS and plain r²SCAN. Each has its own band edges and its own curves, along the line between the two charges' minima. A small v is a vacancy. These missed their lab check: 20 in HSE06, mostly in GaN, were too large by 0.17 eV on average (53% of their mean), as an offset and not a factor, though changes within a host were good to 28%."], "members": [{"member": "Se_Si–v_Si", "note": "Its own record has further notes. r²SCAN's rests on an extended curve.", "HSE06": 0.19, "DD-r²SCAN": 0.17, "HISS": 0.19, "r²SCAN": 0.15}, {"member": "Au_Si–Se_Si", "HSE06": 0.14, "DD-r²SCAN": 0.14, "HISS": 0.15, "r²SCAN": 0.1}], "agreement": {"margin": 0.03, "all methods": {"on_each_member's_sign": {"agree": 2, "disagree": 0}, "on_each_pair's_order": {"agree": 0, "disagree": 0, "too_close_to_tell": 1}}, "DD-r²SCAN against HSE06": {"on_each_member's_sign": {"agree": 2, "disagree": 0}, "on_each_pair's_order": {"agree": 0, "disagree": 0, "too_close_to_tell": 1}, "mean_difference": -0.01, "mean_absolute_difference_as_percent_of_the_mean_size": 6.1, "mean_absolute_difference_in_changes_between_members_as_percent_of_their_mean_size": 40.0}, "HISS against HSE06": {"on_each_member's_sign": {"agree": 2, "disagree": 0}, "on_each_pair's_order": {"agree": 1, "disagree": 0}, "mean_difference": 0.005, "mean_absolute_difference_as_percent_of_the_mean_size": 3.0, "mean_absolute_difference_in_changes_between_members_as_percent_of_their_mean_size": 20.0}, "r²SCAN against HSE06": {"on_each_member's_sign": {"agree": 2, "disagree": 0}, "on_each_pair's_order": {"agree": 1, "disagree": 0}, "mean_difference": -0.04, "mean_absolute_difference_as_percent_of_the_mean_size": 24.2, "mean_absolute_difference_in_changes_between_members_as_percent_of_their_mean_size": 0.0}}}, {"quantity": "the classical barrier to capturing an electron, in eV, where the level is in the gap and the curves give one under 2.5", "methods_and_checks": ["DFT, in supercells of 120 to 224 sites, with the screened hybrid HSE06, r²SCAN with 1/ε∞ of exact exchange (DD-r²SCAN), the middle-range hybrid HISS and plain r²SCAN. Each has its own band edges and its own curves, along the line between the two charges' minima. A small v is a vacancy. These missed their lab check: half of 16 in HSE06 were 0.12 to 2.3 eV where the measured activation energy is under 0.09, so a high one doesn't show that the real capture is slow."], "members": [{"member": "Se_Si–v_Si", "note": "Its own record has further notes.", "HSE06": 0.01, "DD-r²SCAN": 0.01, "HISS": 0.02}, {"member": "Au_Si–Se_Si", "note": "HSE06's and DD-r²SCAN's rest on an extended curve.", "HSE06": 0.0, "DD-r²SCAN": 0.0, "HISS": 0.02, "r²SCAN": 0.03}], "agreement": {"margin": 0.03, "all methods": {"on_each_member's_sign": {"agree": 0, "disagree": 0, "too_close_to_tell": 2}, "on_each_pair's_order": {"agree": 0, "disagree": 0, "too_close_to_tell": 1}}, "DD-r²SCAN against HSE06": {"on_each_member's_sign": {"agree": 0, "disagree": 0, "too_close_to_tell": 2}, "on_each_pair's_order": {"agree": 0, "disagree": 0, "too_close_to_tell": 1}, "mean_difference": 0.0, "mean_absolute_difference_as_percent_of_the_mean_size": null, "mean_absolute_difference_in_changes_between_members_as_percent_of_their_mean_size": null}, "HISS against HSE06": {"on_each_member's_sign": {"agree": 0, "disagree": 0, "too_close_to_tell": 2}, "on_each_pair's_order": {"agree": 0, "disagree": 0, "too_close_to_tell": 1}, "mean_difference": 0.015, "mean_absolute_difference_as_percent_of_the_mean_size": null, "mean_absolute_difference_in_changes_between_members_as_percent_of_their_mean_size": null}}}]}